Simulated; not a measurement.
{"formula": "Zn(HSeO3)2·4H2O", "space_group": "C2/c", "property": "relaxed structure and formation energy", "method": {"name": "r²SCAN+rVV10", "program": "dft", "known_error": "On molecular and organic crystals with hydrogen in our tests, none with a Hubbard U, it put 14 formation energies 0.1 eV per atom below their measured enthalpies, and made volumes 5% too small, on average. Its competing phases and elements may have used any of our builds. Put on one zero, their energies agreed within 0.13 meV per atom in nine of ten, but about one magnetic run in fifty ended in another state."}, "notes": ["A learned potential took the relaxation's first steps, and DFT finished it. No distortion of lower symmetry was looked for, except any that an order of spins or orbitals brings, so the crystal may be unstable against one.", "The hull is built from a list of measured and predicted phases of these elements, in the same method. Most of those were relaxed by a learned potential and then loosely by DFT, which in a few left the potential's cell as it was.", "The formation energy leaves out zero-point energy, which matters with so much hydrogen.", "A label such as H1 counts that element's sites, in the structure's order.", "The formation energy is relative to hcp Zn, H₂ molecules, trigonal Se and O₂ molecules.", "Our list of phases has no other structure of this formula, so none was compared.", "The gap in r²SCAN+rVV10 is typically 20 to 30% too narrow, by our tests."], "values": {"formation_energy_eV_per_atom": -1.068, "energy_above_hull_meV_per_atom": 2, "cohesive_energy_eV_per_atom": 3.63, "band_gap_eV": 5.1, "gap_is_direct": false, "least_direct_gap_eV": 5.12, "density_g_per_cm3": 2.76, "volume_Å3_per_atom": 10.28, "magnetic_order": "none", "dimensions_of_bonding": 1, "is_polar": false, "nearest_neighbours_Å": {"H–O": 0.98, "Se–O": 1.68, "Zn–O": 2.02}, "neighbours": {"Zn": "6 O (2 at 2.02, 2 at 2.08 and 2 at 2.14 Å) [ZnO₆ octahedron]", "H1, H2, H4 and H5": "1 O at 0.98 to 1.01 Å, facing 1 O at 1.61 to 1.69 Å (O–H···O 172 to 175°)", "H3": "1 O at 0.98 Å, facing 1 O at 1.76 Å (O–H···O 177°)", "Se": "3 O (2 at 1.68 and 1 at 1.79 Å) [SeO₃ trigonal pyramid]", "O1 and O2": "2 H at 0.98 to 0.99 Å (109 to 110° apart) and 1 Zn at 2.02 Å", "O3 and O4": "1 H at 1.61 to 1.66 Å (bonded to another atom), 1 Se at 1.68 Å and 1 Zn at 2.08 to 2.14 Å (Se–O–Zn 121 to 125°)", "O5": "2 H at 0.98 and 0.99 Å (106° apart)", "O6": "1 H at 1.01 Å and 1 Se at 1.79 Å"}, "lowest_mixture_of_other_formulas": [{"formula": "Zn(HSeO3)2·2H2O", "space_group": "P2_1/c", "share_of_atoms": 0.739, "formation_energy_eV_per_atom": -1.071, "structure_is_from": "the Materials Project"}, {"formula": "H2O", "space_group": "R-3", "share_of_atoms": 0.261, "formation_energy_eV_per_atom": -1.067, "structure_is_from": "the Materials Project"}], "energy_above_that_mixture_meV_per_atom": 2}, "measured": ["Measured on Zn(HSeO3)2(H2O)4 (phase not stated): density 2.68 g/cm³ (directly measured density).", "Measured on Zn(HSeO3)2(H2O)4 (phase not stated): density 2.68 g/cm³ (experimental density)."], "structure": {"cell": {"a": 14.591, "b": 7.402, "c": 10.988, "beta": 127.15}, "sites": [["Zn", "4e", 0, 0.032, 0.25], ["H", "8f", 0.0598, 0.3814, 0.334], ["H", "8f", 0.0621, 0.3179, 0.8328], ["H", "8f", 0.1754, 0.4319, 0.0641], ["H", "8f", 0.1796, 0.2306, 0.2262], ["H", "8f", 0.231, 0.4872, 0.9832], ["Se", "8f", 0.1373, 0.1327, 0.6111], ["O", "4e", 0, 0.3046, 0.25], ["O", "4e", 0, 0.7586, 0.25], ["O", "8f", 0.1118, 0.0414, 0.1852], ["O", "8f", 0.1424, 0.0331, 0.4783], ["O", "8f", 0.1567, 0.4679, 0.9657], ["O", "8f", 0.2116, 0.356, 0.2396]], "relaxed_in": "r²SCAN+rVV10", "before_relaxation": {"source": "a guess, made by putting other elements into another crystal's structure, and relaxing or resizing it with learned potentials", "space_group": "C2/c", "cell": {"a": 14.706, "b": 7.583, "c": 11.086, "beta": 127.77}, "sites": [["Zn", "4e", 0, 0.0366, 0.25], ["H", "8f", 0.0598, 0.3787, 0.3333], ["H", "8f", 0.0623, 0.3069, 0.8312], ["H", "8f", 0.1741, 0.4297, 0.0573], ["H", "8f", 0.1804, 0.2352, 0.2219], ["H", "8f", 0.2273, 0.4864, 0.9763], ["Se", "8f", 0.1367, 0.129, 0.6133], ["O", "4e", 0, 0.3027, 0.25], ["O", "4e", 0, 0.7691, 0.25], ["O", "8f", 0.1114, 0.0445, 0.1838], ["O", "8f", 0.1437, 0.039, 0.4808], ["O", "8f", 0.1539, 0.4632, 0.9582], ["O", "8f", 0.2119, 0.3566, 0.2327]]}}, "notes_on_the_results": {"notes": ["Through its 6 O, Zn shares corners with 4 Se. Through its 3 O, Se shares corners with 2 Zn.", "The strongest bonds, judged by their lengths, form chains and separate H₂O groups, and the shortest contact between those is H–O at 1.61 Å. That joins two of one kind of part, and not parts of different kinds. Between atoms other than H it is O–O at 2.62 Å.", "The relaxed crystal is itself among the listed phases, one built by analogy with a form of MgH₁₀Se₂O₁₀.", "No moments survive from a start with parallel spins.", "The band gap is indirect, from Γ to a point near k = (0, 0.4, 0). The least direct gap lies at a point near k = (0, 0.34, 0). Here k is in the reciprocal axes of the conventional cell."]}, "run_times": {"relaxation_and_ground_state": ["The learned potential PET-MAD, first guess at the structure, which DFT may not use (46 atoms): 22 s on 4 vCPUs (AMD EPYC).", "r²SCAN+rVV10 single point (46 atoms, 18 k-points, spin-polarised): 16 s on 16 vCPUs (Intel Xeon).", "r²SCAN+rVV10 relaxation, 2 runs (46 atoms): 24 s (18 k-points, 10 steps) and 24 s (96 k-points, 2 steps) on 16 vCPUs (Intel Xeon).", "r²SCAN+rVV10 single point with band energies, 2 runs (46 atoms, 24 k-points): 16 s (bands at 24 k-points) and 19 s (bands at 66 k-points) on 16 vCPUs (Intel Xeon).", "Together these used 28 vCPU-minutes."]}}